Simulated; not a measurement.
{"formula": "Zr5NbRu6", "space_group": "Immm", "property": "electric field gradients and quadrupole couplings", "method": {"name": "r²SCAN", "program": "dft", "known_error": "In our tests on 74 crystals, 83 quadrupole couplings of various elements lay typically 10% from the measured ones, and within 25% four times in five, though small ones can be far off."}, "notes": ["The gradients are for atoms at rest. Vzz is the tensor's principal value of largest size. A coupling is the size of eQVzz/h, for the isotope's tabulated quadrupole moment Q (Stone, IAEA, INDC(NDS)-0833, 2021). A site's number counts its element's sites in the structure's order."], "caution": "Some of these results are doubtful; see the notes after them.", "values": {"sites": {"Zr1": {"Vzz_1e21_V_per_m2": 0.74, "asymmetry": 0.82, "isotope": "91Zr", "quadrupole_coupling_size_MHz": 3.16, "highest_NQR_line_MHz": 0.859}, "Zr2": {"Vzz_1e21_V_per_m2": null}, "Zr3": {"Vzz_1e21_V_per_m2": null}, "Nb": {"Vzz_1e21_V_per_m2": 0.56, "asymmetry": 0.36, "Vzz_axis": "along a", "isotope": "93Nb", "quadrupole_coupling_size_MHz": 4.34, "highest_NQR_line_MHz": 0.715}, "Ru1": {"Vzz_1e21_V_per_m2": -1.29, "asymmetry": 0.07, "isotope": "101Ru", "quadrupole_coupling_size_MHz": 14.3, "highest_NQR_line_MHz": 4.3}, "Ru2": {"Vzz_1e21_V_per_m2": -1.05, "asymmetry": 0.28, "isotope": "101Ru", "quadrupole_coupling_size_MHz": 11.7, "highest_NQR_line_MHz": 3.45}}}, "structure": {"cell": {"a": 4.584, "b": 6.481, "c": 13.75}, "sites": [["Zr", "2a", 0, 0, 0], ["Zr", "4i", 0, 0, 0.335], ["Zr", "4j", 0.5, 0, 0.1671], ["Nb", "2d", 0.5, 0, 0.5], ["Ru", "4h", 0, 0.2457, 0.5], ["Ru", "8l", 0, 0.2524, 0.1645]], "relaxed_in": "r²SCAN", "starting_structure": "a calculated one from the Alexandria database"}, "ground_state": {"method": "r²SCAN", "program": "dft", "energy_above_hull_meV_per_atom": 17, "magnetic_order": "none"}, "notes_on_the_results": {"notes": ["In 10²¹ V/m², Vzz comes out as −0.49 (asymmetry 0.94) at Zr2 and −0.31 (asymmetry 0.25) at Zr3. That isn't given as a value, since it changes much with the k-points.", "At Nb, a coarser mesh of k-points changes the gradient by 15%.", "By Löwdin's projections, Nb's d orbitals hold 4.08 electrons, and dxy + dx²−y² − (dxz + dyz)/2 − dz² is +0.01, with z along the axis of Vzz. These counts move charge from anions to cations, so they compare only between sites with like neighbours, and to about 0.03 electron. A positive imbalance makes Vzz more positive, but uneven p orbitals, which aren't counted, often outweigh it.", "At Zr1, Ru1 and Ru2, a coarser mesh of k-points may change the gradient by up to a quarter, or by 0.04 × 10²¹ V/m² where it is small.", "Where the asymmetry is near 1, Vzz's sign and axis say little."]}, "run_times": {"this_property": ["r²SCAN single point with electric field gradients, 2 runs (12 atoms): 11 s (480 k-points) and 19 s (960 k-points) on 16 vCPUs (AMD EPYC).", "r²SCAN single point (12 atoms, 480 k-points): 17 s on 16 vCPUs (AMD EPYC).", "Together these used 13 vCPU-minutes."]}}